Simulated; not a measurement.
{"what": "Decomposition of CH3CH2CH2CH2CH3 in the gas", "formula": "C5H12", "about": "The first step by which one uncharged molecule falls into two, in the gas, which competes with atomic layer deposition. Routes of several steps, chains of radicals, reactions between molecules and those on surfaces weren't searched, and any of them can be far faster. The molecule is a precursor, a co-reactant or a possible by-product of a cycle that deposits a conductor, and may never have been made. Formulas show which atoms are joined, and no multiple bonds.", "method": {"program": "The DFT code, in Gaussian basis sets, with all electrons and scalar relativity (X2C), but for the values that are marked as in plane waves.", "search": "The learned potential OrbMol-v2 searched each species' shapes, conformers and spins. It also ranked the breaking of every bond outside a ring, and the usual eliminations, in which an atom or group moves through a ring of up to six to another that then leaves. It sought the saddles of up to six with low products. DFT followed the loss of each ligand from a metal, and what the potential found likeliest of the rest. Retro-ene steps, those that break two bonds of a ring, and most within one alkyl group weren't searched.", "structures": "The lowest few forms of each low spin, and the saddles, were relaxed in PBE0-D3(BJ), which also gave the harmonic vibrations. That used x2c-TZVPPall on C and H, and the energies' basis on other atoms.", "energies": "Single points on those structures, each with a search for lower electronic states, in x2c-TZVPPall (quadruple zeta from K on) with added diffuse functions, and with no counterpoise correction. Open shells are unrestricted, and so is a singlet where that lowers it. Each species has the spin that is lowest in ωB97M-V, which is the main method, and a saddle has the molecule's. ωB97M(2) is a double hybrid, which can fail badly for a partly filled d shell.", "CCSD(T)": "On restricted Hartree–Fock orbitals, in x2c-TZVPPall, plus MP2's change on going to x2c-QZVPPall with added diffuse functions. Hf to Hg instead have cc-pwCVTZ-PP and cc-pwCVQZ-PP, with core potentials. The valence is correlated, with any shells just under it. It isn't extrapolated to a complete basis.", "plane_waves": "Four functionals that are used on metals' surfaces are shown for comparison, and enter no rate. They are PAW single points on the same structures and spins, with 10 Å or more between periodic images, and cutoffs centred on 510 or 570 eV. RPBE has no dispersion, and optB88-vdW is close kin to rev-vdW-DF2, so their agreement shows little.", "thermal_terms": "An ideal gas of rigid rotors with unscaled harmonic vibrations, in one conformer. The entropy of modes under about 100 cm⁻¹ is damped by Grimme's formula. All the methods share these terms, and the spin–orbit shift.", "charges_and_bond_orders": "Intrinsic charges come from the DFT code's own form of intrinsic atomic orbitals, and bond orders are Wiberg–Mayer indices in similar orbitals.", "rates": "A channel with a saddle has transition-state theory's rate, with no tunnelling. One without is a rough ceiling, as no path was calculated: the equilibrium constant, times the rate at which its products would rejoin at every collision of hard spheres 5 Å across. That ceiling and kT/h cap every channel. A barrier to rejoining, a change of spin or the need to line up can make the real rate lower by powers of ten. Each is then slowed to 100 Pa of N2 by Lindemann and Hinshelwood's formula, with strong collisions and harmonic states. They're forward rates alone, and an error of 10 kJ/mol changes one 8-fold at 300 °C. The shared entropies' error can be tenfold too, and isn't in the spread."}, "check_against_measurements": "On 36 measured main-group bond enthalpies (nearly all to H, halogens or alkyls, and none of them to Ga or In), ωB97M-V is off by a mean of 10 kJ/mol (3.1%), and passes the marks that were set beforehand. Against 5 measured rates of silanes' and aluminium alkyls' eliminations at high pressure, the rates were off by a mean factor of 18.1 in ωB97M-V, 19.8 in PBE0-D3(BJ) and 86.0 in r²SCAN-D4. As free-energy barriers, in ωB97M-V, 8 differences between them of over 0.2 eV (0.68 on average) were 29% off, and 100% had the right sign. So ωB97M-V missed our pass mark (tenfold, with differences under 50% off and 85% right in sign). No transition metal's rate was checked, nor the slowing at low pressure.", "searched": {"starts_of_the_molecule": 32, "channels_ranked_by_the_learned_potential": 7, "saddles_sought": 2, "saddles_that_it_found": 1}, "doubts": ["Some of these results are doubtful; see the notes after them."], "channels": [{"reaction": "CH3CH2CH2CH2CH3 → CH3CH2CH2 + C2H5", "how": "a covalent bond breaks", "products_less_the_molecule": {"enthalpy_at_298_K_kJ_per_mol": {"ωB97M-V": 367.8, "PBE0-D3(BJ)": 354.4, "r²SCAN-D4": 328.0, "ωB97M(2)": 374.9, "CCSD(T)": 367.4}, "agreement": "They agree on its sign, and span 47 kJ/mol, or 13% of ωB97M-V's.", "the_same_in_plane_waves": {"rev-vdW-DF2": 356.4, "r²SCAN+rVV10": 329.7, "optB88-vdW": 349.0, "RPBE": 317.5}, "PBE0-D3(BJ)_entropy_at_298_K_and_1_bar_J_per_mol_K": 212}, "ceiling_on_the_forward_rate_at_300_°C": {"log10_per_s_in_100_Pa_of_N2": {"ωB97M-V": -12.4, "PBE0-D3(BJ)": -11.2, "r²SCAN-D4": -8.8, "ωB97M(2)": -13.1, "CCSD(T)": -12.4}, "in_ωB97M-V": {"at_high_pressure": {"log10_per_s": -12.4, "Arrhenius_energy_kJ_per_mol": 368, "log10_of_the_prefactor_per_s": 21.2}, "log10_of_the_share_of_10_Pa_of_this_reactant_that_this_step_alone_would_split_at_equilibrium": -9.2}}}, {"reaction": "CH3CH2CH2CH2CH3 → CH3CH2CH2CH2 + CH3", "how": "a covalent bond breaks", "products_less_the_molecule": {"enthalpy_at_298_K_kJ_per_mol": {"ωB97M-V": 374.4, "PBE0-D3(BJ)": 363.6, "r²SCAN-D4": 336.3, "ωB97M(2)": 379.5, "CCSD(T)": 370.4}, "agreement": "They agree on its sign, and span 43 kJ/mol, or 12% of ωB97M-V's.", "the_same_in_plane_waves": {"rev-vdW-DF2": 366.4, "r²SCAN+rVV10": 337.8, "optB88-vdW": 358.1, "RPBE": 332.5}, "PBE0-D3(BJ)_entropy_at_298_K_and_1_bar_J_per_mol_K": 182}, "ceiling_on_the_forward_rate_at_300_°C": {"log10_per_s_in_100_Pa_of_N2": {"ωB97M-V": -14.4, "PBE0-D3(BJ)": -13.4, "r²SCAN-D4": -11.0, "ωB97M(2)": -14.9, "CCSD(T)": -14.1}, "in_ωB97M-V": {"at_high_pressure": {"log10_per_s": -14.4, "Arrhenius_energy_kJ_per_mol": 376, "log10_of_the_prefactor_per_s": 19.9}, "log10_of_the_share_of_10_Pa_of_this_reactant_that_this_step_alone_would_split_at_equilibrium": -10.2}}}, {"reaction": "CH3CH2CH2CH2CH3 → CH3CH2CH2CHCH2 + H2", "how": "an elimination", "products_less_the_molecule": {"enthalpy_at_298_K_kJ_per_mol": {"ωB97M-V": 131.6, "PBE0-D3(BJ)": 143.1, "r²SCAN-D4": 132.4, "ωB97M(2)": 132.7, "CCSD(T)": 127.0}, "agreement": "They agree on its sign, and span 16 kJ/mol, or 12% of ωB97M-V's.", "the_same_in_plane_waves": {"rev-vdW-DF2": 117.4, "r²SCAN+rVV10": 133.4, "optB88-vdW": 114.1, "RPBE": 110.7}, "PBE0-D3(BJ)_entropy_at_298_K_and_1_bar_J_per_mol_K": 132}, "saddle": "In 48 tries the learned potential found no saddle that joins these, which doesn't show that there is none. It has no rate."}], "these_channels_together": {"conditions": "10 Pa of the vapour in 100 Pa of N2. In ωB97M-V at 300 °C the fastest is CH3CH2CH2CH2CH3 → CH3CH2CH2 + C2H5, which has only a ceiling. It's for single molecules, with no oligomer counted.", "fastest_of_them_at_300_°C": "the same in every method", "log10_of_the_ceiling_on_the_forward_rate_per_s": {"100 °C": {"ωB97M-V": -30.4, "PBE0-D3(BJ)": -28.5, "r²SCAN-D4": -24.8, "ωB97M(2)": -31.4, "CCSD(T)": -30.3}, "200 °C": {"ωB97M-V": -19.5, "PBE0-D3(BJ)": -18.0, "r²SCAN-D4": -15.1, "ωB97M(2)": -20.3, "CCSD(T)": -19.4}, "300 °C": {"ωB97M-V": -12.4, "PBE0-D3(BJ)": -11.2, "r²SCAN-D4": -8.8, "ωB97M(2)": -13.0, "CCSD(T)": -12.4}, "400 °C": {"ωB97M-V": -7.4, "PBE0-D3(BJ)": -6.4, "r²SCAN-D4": -4.3, "ωB97M(2)": -8.0, "CCSD(T)": -7.4}}, "spread_across_methods_in_powers_of_ten": {"100 °C": 6.6, "200 °C": 5.2, "300 °C": 4.3, "400 °C": 3.6}, "°C_at_which_the_ceiling_on_the_forward_rate_reaches_0.01_per_s": {"ωB97M-V": 560, "PBE0-D3(BJ)": 530, "r²SCAN-D4": 470, "ωB97M(2)": 575, "CCSD(T)": 555}, "°C_at_which_CH3CH2CH2CH2CH3 → CH3CH2CH2 + C2H5_alone_would_split_1%_of_10_Pa_of_its_reactant_at_equilibrium": {"ωB97M-V": 725, "PBE0-D3(BJ)": 685, "r²SCAN-D4": 615, "ωB97M(2)": 740, "CCSD(T)": 720}}, "species": [{"species": "CH3CH2CH2CH2CH3", "spin_in_ωB97M-V": "singlet", "in_PBE0-D3(BJ)": {"bond_lengths_Å": {"C–H": [1.09, 1.1], "C–C": [1.52]}, "dipole_moment_D": 0.09, "highest_filled_level_eV": -8.89, "orbital_gap_eV": 8.78, "zero_point_energy_kJ_per_mol": 421.5, "entropy_at_298_K_J_per_mol_K": 331, "atoms_Å": "C 0.000 0.000 0.000; H 0.005 -1.087 -0.111; H -0.779 0.397 -0.654; H 0.961 0.371 -0.365; C -0.225 0.399 1.448; H -1.206 0.044 1.780; H -0.258 1.491 1.528; C 0.844 -0.137 2.384; H 0.878 -1.231 2.306; H 1.827 0.218 2.054; C 0.631 0.255 3.836; H -0.352 -0.100 4.164; H 0.596 1.347 3.912; C 1.705 -0.288 4.762; H 1.738 -1.380 4.727; H 1.532 0.007 5.798; H 2.694 0.079 4.473"}}, {"species": "CH3CH2CH2", "spin_in_ωB97M-V": "doublet", "in_PBE0-D3(BJ)": {"bond_lengths_Å": {"C–H": [1.08, 1.09, 1.1], "C–C": [1.48, 1.52]}, "atoms_Å": "C 0.000 0.000 0.000; H 0.194 -0.409 -0.983; H 0.255 1.038 0.176; C -0.728 -0.785 1.022; H -0.361 -1.819 1.025; H -1.789 -0.871 0.739; C -0.634 -0.197 2.421; H 0.404 -0.155 2.758; H -1.030 0.821 2.442; H -1.198 -0.789 3.143"}}, {"species": "C2H5", "spin_in_ωB97M-V": "doublet", "in_PBE0-D3(BJ)": {"bond_lengths_Å": {"C–H": [1.08, 1.09, 1.1], "C–C": [1.48]}, "atoms_Å": "C 0.000 0.000 0.000; H -0.534 0.409 0.847; H -0.582 -0.301 -0.861; C 1.445 -0.302 0.085; H 1.968 0.394 0.744; H 1.925 -0.270 -0.895; H 1.629 -1.309 0.488"}}, {"species": "CH3CH2CH2CH2", "spin_in_ωB97M-V": "doublet", "in_PBE0-D3(BJ)": {"bond_lengths_Å": {"C–H": [1.08, 1.09, 1.1], "C–C": [1.48, 1.52]}, "atoms_Å": "C 0.000 0.000 0.000; H -0.255 -0.855 -0.613; H -0.806 0.636 0.339; C 1.414 0.374 0.224; H 1.700 1.192 -0.458; H 1.534 0.800 1.229; C 2.393 -0.777 0.037; H 2.135 -1.582 0.732; H 2.266 -1.191 -0.969; C 3.839 -0.360 0.241; H 4.126 0.424 -0.464; H 3.996 0.032 1.249; H 4.523 -1.199 0.102"}}, {"species": "CH3", "spin_in_ωB97M-V": "doublet", "in_PBE0-D3(BJ)": {"bond_lengths_Å": {"C–H": [1.08]}, "atoms_Å": "C 0.000 0.000 0.000; H 0.208 0.568 0.894; H -0.318 -1.029 0.076; H 0.110 0.460 -0.970"}}, {"species": "CH3CH2CH2CHCH2", "spin_in_ωB97M-V": "singlet", "in_PBE0-D3(BJ)": {"bond_lengths_Å": {"C–H": [1.08, 1.09, 1.1], "C–C": [1.32, 1.49, 1.52, 1.53]}, "atoms_Å": "C 0.000 0.000 0.000; H -0.627 -0.098 0.878; H -0.468 0.389 -0.899; C 1.282 -0.336 0.019; H 1.710 -0.725 0.941; C 2.211 -0.246 -1.144; H 1.690 0.195 -1.999; H 3.037 0.433 -0.896; C 2.799 -1.598 -1.539; H 3.295 -2.041 -0.669; H 1.982 -2.276 -1.802; C 3.780 -1.493 -2.692; H 4.188 -2.469 -2.962; H 4.619 -0.841 -2.437; H 3.299 -1.076 -3.581"}}, {"species": "H2", "spin_in_ωB97M-V": "singlet", "in_PBE0-D3(BJ)": {"bond_lengths_Å": {"H–H": [0.74]}, "atoms_Å": "H 0.000 0.000 0.000; H -0.017 0.678 -0.309"}}], "relaxed_again_in_plane_waves": {"method": "From the same search, relaxed in rev-vdW-DF2 with the spin held, and with vibrations by finite differences. Its entropy is harmonic, at 1 bar, with softer modes raised to 50 cm⁻¹.", "species": [{"species": "CH3CH2CH2CH2CH3", "in_rev-vdW-DF2": {"spin": "singlet", "entropy_at_298_K_J_per_mol_K": 334, "wavenumbers_cm⁻¹_(imaginary_as_negative)": "106 110 174 239 247 390 392 715 745 841 854 910 964 1014 1029 1057 1132 1169 1227 1251 1283 1289 1324 1348 1366 1366 1431 1436 1446 1449 1450 1456 1463 2901 2915 2922 2922 2937 2938 2943 2959 2999 3000 3007 3008"}}]}, "notes_on_the_results": {"doubts": ["The total lacks CH3CH2CH2CH2CH3 → CH3CH2CH2CHCH2 + H2, which has no rate but may be faster."]}, "run_times": ["search over shapes, conformers and spins, with the learned potential OrbMol-v2, 7 runs (2 to 17 atoms): 13 to 43 s each on 4 vCPUs (AMD EPYC, Intel Xeon).", "rev-vdW-DF2 relaxations and vibrations in plane waves, in the DFT code (17 atoms): 1,096 s on 8 vCPUs (AMD EPYC).", "single points in four functionals in plane waves, in the DFT code, 8 runs (2 to 17 atoms): 44 to 230 s each on 8 vCPUs (AMD EPYC).", "PBE0-D3(BJ) relaxations and vibrations, in the DFT code, 7 runs (2 to 17 atoms): 4 to 90 s each on 4 vCPUs (AMD EPYC).", "single points in four functionals, with PBE0's charges and bond orders, in the DFT code, 7 runs (2 to 17 atoms): 6 to 82 s each on 4 vCPUs (AMD EPYC).", "survey of the ways to fall apart, with the learned potential OrbMol-v2 (17 atoms): 39 s on 4 vCPUs (AMD EPYC).", "CCSD(T) in a triple-zeta basis, and MP2 in a quadruple-zeta one, in the DFT code, 2 runs (15 to 17 atoms): 33 to 46 s each on 16 vCPUs (AMD EPYC).", "CCSD(T) in a triple-zeta basis, and MP2 in a quadruple-zeta one, in the DFT code, 2 runs (10 to 13 atoms): 33 to 106 s each on 8 vCPUs (AMD EPYC).", "CCSD(T) in a triple-zeta basis, and MP2 in a quadruple-zeta one, in the DFT code, 3 runs (2 to 7 atoms): 3 to 9 s each on 4 vCPUs (AMD EPYC).", "search for a saddle point, with the learned potential OrbMol-v2, 2 runs (17 atoms): 330 to 364 s each on 4 vCPUs (AMD EPYC, Intel Xeon)."]}